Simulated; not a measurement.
{"formula": "BS", "space_group": "R-3m", "property": "lattice thermal conductivity", "of": {"temperature_K": 600}, "method": {"name": "the phonons' Boltzmann equation with three-phonon, four-phonon and isotope scattering, and wave-like tunnelling between branches, on forces from r²SCAN+rVV10", "program": "The DFT code, phono3py 4.13 and FourPhonon 1.3, with our own scripts for the force constants", "known_error": "In our test of r²SCAN+rVV10 near 300 K on 14 crystals of layers or chains, and none of molecules, it was typically a factor of 1.4 from the measured value, and mostly too high."}, "notes": ["The conductivity is a mean over directions, for the perfect lattice as it is at 0 K, whether or not that survives to this temperature.", "The force constants were fitted to the forces in 108 randomly displaced supercells, with Born charges found by perturbation theory with r²SCAN.", "The strongest bonds set the cubic forces' share, which says little of a loosely held atom.", "The carriers' medians are weighted by the heat that each mode carries, and that of the free path needn't be the product of the other two. These medians follow whichever modes still carry the heat, so more scattering can raise them.", "Branches are counted from the lowest at each wavevector.", "The phonons' mesh has 3,969 wavevectors, and a listed mode's share of the heat is that of all its equivalent wavevectors together. The modes nearest Γ also stand for the longer waves that the mesh misses, so their shares, and those of the lowest frequencies, depend on the mesh.", "The grains' walls are taken to scatter every phonon.", "Wavevectors q are in the reciprocal axes of the conventional cell.", "The remaining notes are on the crystal's structure and ground state.", "The gap in r²SCAN+rVV10 is typically 20 to 30% too narrow, by our tests."], "caution": "Some of these results are doubtful; see the notes after them.", "values": {"conductivity_W_per_m_K": 66, "conductivity_by_axis_W_per_m_K": null, "isotopically_pure_conductivity_W_per_m_K": 69, "conductivity_in_100_nm_grains_W_per_m_K": 34, "frequency_below_which_heat_is_carried_in_100_nm_grains_cm-1": {"50%": 190, "90%": 327}, "percent_of_heat_by_the_lowest_three_branches_in_100_nm_grains": 81, "lattice_thermal_diffusivity_mm2_per_s": 25, "isochoric_heat_capacity_MJ_per_m3_K": 2.63, "heat_carriers": {"median_free_path_nm": 100, "median_speed_km_per_s": 5.5, "median_lifetime_ps": 16, "percent_of_heat_capacity_that_carries_half_the_heat": 3.1}, "frequency_below_which_heat_is_carried_cm-1": {"50%": 166, "90%": 292}, "percent_of_heat_by_frequency_cm-1": {"0 to 50": 6, "50 to 100": 16, "100 to 150": 22, "150 to 200": 23, "200 to 250": 15, "250 to 300": 8, "300 to 350": 5, "over 350": 4}, "percent_of_heat_by_branch": {"1": 26, "2": 29, "3": 33, "4": 4, "5": 5, "6": 2, "7 to 12": 1}, "modes_that_carry_the_most_heat": [{"branch": 3, "at": "q = (1/21, 0, 0)", "equivalent_wavevectors": 6, "frequency_cm-1": 66, "speed_km_per_s": 11, "lifetime_ps": 37, "percent_of_heat": 1.6}, {"branch": 3, "at": "q = (0, 1/21, 1/3)", "equivalent_wavevectors": 6, "frequency_cm-1": 68, "speed_km_per_s": 11, "lifetime_ps": 40, "percent_of_heat": 1.4}, {"branch": 3, "at": "q = (1/21, 0, 1/3)", "equivalent_wavevectors": 6, "frequency_cm-1": 67, "speed_km_per_s": 11, "lifetime_ps": 35, "percent_of_heat": 1.2}, {"branch": 2, "at": "q = (1/21, 0, 0)", "equivalent_wavevectors": 6, "frequency_cm-1": 43, "speed_km_per_s": 7.0, "lifetime_ps": 67, "percent_of_heat": 1.2}, {"branch": 3, "at": "q = (0, 1/21, 2/3)", "equivalent_wavevectors": 6, "frequency_cm-1": 70, "speed_km_per_s": 10, "lifetime_ps": 37, "percent_of_heat": 0.9}, {"branch": 2, "at": "q = (1/21, 0, 1/3)", "equivalent_wavevectors": 6, "frequency_cm-1": 45, "speed_km_per_s": 6.8, "lifetime_ps": 63, "percent_of_heat": 0.9}, {"branch": 2, "at": "q = (0, 1/21, 1/3)", "equivalent_wavevectors": 6, "frequency_cm-1": 44, "speed_km_per_s": 6.8, "lifetime_ps": 58, "percent_of_heat": 0.8}, {"branch": 3, "at": "q = (1/21, 0, 2/3)", "equivalent_wavevectors": 6, "frequency_cm-1": 69, "speed_km_per_s": 10, "lifetime_ps": 32, "percent_of_heat": 0.8}], "heat_capacity_weighted_anharmonic_linewidth_percent_of_frequency": 0.66, "cubic_forces_at_classical_thermal_displacements_percent_of_harmonic": 16, "four_phonon_percent_of_heat_carrying_phonons_scattering": 6, "tunnelling_percent_of_conductivity": 0}, "structure": {"cell": {"a": 3.05, "c": 20.446}, "sites": [["B", "6c", 0, 0, 0.0415], ["S", "6c", 0, 0, 0.251]], "relaxed_in": "r²SCAN+rVV10", "starting_structure": "a calculated one from the Open Quantum Materials Database"}, "ground_state": {"method": "r²SCAN+rVV10", "program": "dft", "energy_above_hull_meV_per_atom": 0, "magnetic_order": "none"}, "notes_on_the_results": {"notes": ["The values by direction aren't settled, since the mesh of phonons is too coarse for them.", "The conductivity would be 8% higher without four-phonon scattering, and 10% lower in the relaxation-time approximation.", "Our own correction for the longest sound waves, which phono3py's mesh samples poorly, gives 4% of the conductivity.", "By the fitted force constants, the lowest optical mode at Γ is 211 cm⁻¹, moving the atoms mostly perpendicular to c, with 84% of its kinetic energy on S and 16% on B; and the lowest mode of the waves that double the cell, at q = (0, 0, 3/2), is 33 cm⁻¹, moving the atoms mostly perpendicular to c, with 75% of its kinetic energy on S and 25% on B. Under 40 cm⁻¹ the fit can be off by tens of cm⁻¹, and can hide a weak instability.", "A separate calculation of its harmonic spectrum, by frozen waves, found no imaginary mode at its own wavevectors."]}, "run_times": {"this_property": ["Drawing of randomly displaced supercells: 1 s on 4 vCPUs (AMD EPYC).", "r²SCAN+rVV10 single point, 30 runs: from 5 s (32 atoms, 18 k-points) to 10 s (28 atoms, 24 k-points) on 16 vCPUs, summing to 3.3 min.", "r²SCAN+rVV10 single point, 82 runs: from 6 s (16 atoms, 3×3×3 k-mesh) to 13 s (20 atoms, 36 k-points) on 4 vCPUs (AMD EPYC), summing to 13 min.", "r²SCAN DFPT permittivity and Born charges with their ground state (4 atoms, 200 k-points, further k-points of its own for the field's response): 9 s on 4 vCPUs (Intel Xeon 6975P-C).", "phono3py and FourPhonon, phonon Boltzmann transport with three-phonon scattering and randomly sampled four-phonon processes, after a fit of force constants to given forces (4 atoms, 3,969 three-phonon q-points): 5.6 min on 16 vCPUs (AMD EPYC).", "Together these used 3.3 vCPU-hours."]}}